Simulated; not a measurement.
{"formula": "Sr3Mn2RuO9", "space_group": "P-3m1", "property": "Bader charges", "method": {"name": "r²SCAN+U (U = 1.7 eV on Mn), with Bader's analysis of the density", "program": "our DFT code", "known_error": "In our tests on over 100 crystals, our DFT code's and VASP's mean charges of an element differed by 0.01 e in the median, and by about 0.3 e at most, in perchlorates, where our DFT code's match a calculation with all the electrons."}, "notes": ["Sites are numbered by element in the order of the structure's list, and are given only where an element's atoms differ by 0.05 e or more.", "A Bader charge is not an oxidation state: in a salt it's usually smaller, and in an alloy it also counts how the atoms share the space.", "Our own script averages the atoms' charges, and gives any maximum of the density on a bond between two like atoms of a non-metal or metalloid to those atoms.", "Electrons between the atoms, as in an electride, count as an atom's unless the density has a maximum there.", "The remaining notes are on the crystal's structure and ground state.", "r²SCAN+U can choose the wrong magnetic order, or give one to a crystal that really has none."], "caution": "The crystal's structure or ground state is in some doubt; see the notes after the results.", "structure": {"cell": {"a": 5.481, "c": 6.716}, "sites": [["Sr", "1a", 0, 0, 0], ["Sr", "2d", "1/3", "2/3", 0.3273], ["Mn", "2d", "1/3", "2/3", 0.8386], ["Ru", "1b", 0, 0, 0.5], ["O", "3e", 0.5, 0, 0], ["O", "6i", 0.1668, 0.8332, 0.6668]], "relaxed_in": "r²SCAN+U (U = 1.7 eV on Mn)", "starting_structure": "a calculated one from the Alexandria database"}, "values": {"mean_charges_e": {"Sr": 1.63, "Mn": 1.94, "Ru": 2.09, "O": -1.21}, "charges_of_unlike_sites_e": {"O1": -1.24, "O2": -1.19}, "mean_basin_volumes_Å3": {"Sr": 15.2, "Mn": 6.9, "Ru": 9.4, "O": 11.8}}, "ground_state": {"method": "r²SCAN+U", "program": "our DFT code", "energy_above_hull_meV_per_atom": 11, "magnetic_order": "ferrimagnetic"}, "notes_on_the_results": {"notes": ["The remaining notes are on the crystal's structure and ground state.", "The Mn ions lie on a symmetry axis and, by a rough count from the net moment, may have their d level partly filled, and no run started from a Jahn–Teller distortion that alternates from ion to ion. So r²SCAN+U could have missed a gap that needs such a distortion, or an order of the orbitals or charges.", "The crystal comes out as a metal with its U, which suits insulators: a U favours moments, and an order of charges or orbitals that would open a gap can be missed.", "The ground state leaves out spin–orbit coupling, which is strong on Ru, and can change or remove the moments, and with them the order and any gap."]}, "run_times": {"this_property": ["Our DFT code, r²SCAN+U single point with Bader charges (15 atoms, 486 k-points, spin-polarised): 28 s on 16 vCPUs (AMD EPYC)."]}}